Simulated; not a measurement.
{"material": "amorphous Sc₀.₉Si₀.₁O₁.₅₅ on SiGe₃", "family": "amorphous insulators on silicon, germanium and other cubic channels", "design": {"channel": "SiGe3", "host": "Sc", "guest": "Si", "share": 0.1, "nitrogen": 0}, "what": "one periodic stack of amorphous Sc₀.₉Si₀.₁O₁.₅₅ and SiGe₃(001), with two interfaces", "formula": "Sc46Ge64O95Si29", "method": "A stack is periodic, with two abrupt interfaces on SiGe₃(001), and has no native oxide, interlayer, hydrogen or fixed charge. The insulator has just enough extra anions to take the electrons of the faces' cut bonds. The channel is an unstrained, ordered cell of eight atoms, and not a random alloy. The insulator was melted and quenched between the faces by the learned potential PET-MAD, with every mass set to 25 u, under restraints that keep the channel whole, its back bonds free of anions, the anions apart and the film unpolarised. Then r²SCAN relaxed it for up to about eight steps at one k-point, with the channel's inner planes held, and lined up the two sides by the potentials at their atoms. The insulator's edges are medians over 6 cells of the glass alone, which PET-MAD quenched and r²SCAN relaxed. They are from PBE0 with 1/ε∞ of exact exchange, in one snapshot of PET-MAD's zero-point and 300 K vibrations. The channel's edges are HSE06's at r²SCAN's lattice, with the valence edge raised as spin–orbit coupling raises r²SCAN's. The code is our DFT code, but for the channel's lattice and spin–orbit shift and the glass's ε∞, which are VASP's.", "check_against_measurements": {"summary": "This method failed its check, against internal photoemission from one group on 12 channels and photoemission from seven groups on silicon. Between channels, a change in the insulator's conduction edge over the channel's valence edge was 0.68 eV off (root mean square), where 0.5 was allowed and predicting no change gives 0.70. A change of insulator was 0.69 eV off for electrons, against 0.64, and 0.87 for holes, against 0.92. Without silica, both were about twice as far off as predicting no change. Against internal photoemission, the conduction edges of insulators other than silica lay 0.5 eV too low on silicon, on average, and 0.5 eV too high on germanium. Barriers for holes were 0.7 eV too high on average, and Al₂O₃'s and HfO₂'s on silicon 0.9 to 2.3 eV too high. Nine of the alloy channels weren't compared, SiGe among them. The channel's gap, which the barrier for electrons subtracts, is unchecked, as are the density, the permittivity and the bonds.", "properties": {}}, "caveats": ["The potential feels no long-range field, and it sets where the ions near the interface end up, and so the interface's dipole. Melting eight pairs again in r²SCAN moved their mean barriers by up to 0.7 eV, and the standard errors leave that out.", "A stack has a gap if r²SCAN gives it over 0.3 eV at its one k-point. The others are averaged in, and the mean is unsound if they are the majority.", "By our own rule, a cell is partly crystallised if its cations' strongest Bragg peak is over half a perfect crystal's. Glassy ones have 0.15 to 0.4 of it, and some lie between.", "The hybrid's gaps of these glasses can miss those of real films by about 2 eV either way. Silica's is 9.9 eV against a measured 8.9 (Afanas'ev and Stesmans, 2000)."], "this_stack": {"electron_barrier_ev": 2.525, "hole_barrier_ev": 2.823, "r2scan_gap_at_one_k_point_ev": 0.316}, "mean_of_all_stacks": {"electron_barrier_ev": 2.644, "hole_barrier_ev": 2.704, "percent_with_a_gap": 80.0}, "partly_crystallised": false, "strongest_bragg_peak_of_the_cations": 0.263, "mean_atom_of_the_channel_faces": {"bonds_to_insulator_anions": 2.062, "bonds_to_insulator_cations": 0.0, "bonds_along_the_face": 0.0, "share_with_under_four_bonds": 0.062}, "largest_force_left_ev_angstrom": 0.09, "quench_ps": 13.8, "structure_from_learned_potential": {"lattice_angstrom": [[11.229, 0.0, 0.0], [0.0, 11.229, 0.0], [0.0, 0.0, 31.838]], "sites_fractional": [["Ge", 0.0362, 0.0022, 0.4397], ["Ge", 0.236, 0.2343, 0.4282], ["Ge", 0.0436, 0.5094, 0.4395], ["Ge", 0.2677, 0.7076, 0.4437], ["Ge", 0.551, 0.0338, 0.4443], ["Ge", 0.7704, 0.2459, 0.4519], ["Ge", 0.5985, 0.4678, 0.4546], ["Ge", 0.7322, 0.7387, 0.4527], ["Ge", 0.3904, 0.1142, 0.3971], ["Ge", 0.4032, 0.5884, 0.3996], ["Ge", 0.8817, 0.1166, 0.3999], ["Ge", 0.8789, 0.6258, 0.4045], ["Si", 0.1328, 0.3801, 0.3875], ["Si", 0.1514, 0.8625, 0.3995], ["Si", 0.6541, 0.3616, 0.3929], ["Si", 0.6359, 0.8764, 0.4001], ["Si", 0.2553, 0.9951, 0.3539], ["Si", 0.2591, 0.5072, 0.351], ["Si", 0.7533, 0.9985, 0.3548], ["Si", 0.7573, 0.5052, 0.3541], ["Ge", 0.9967, 0.2489, 0.3528], ["Ge", 0.0045, 0.753, 0.3569], ["Ge", 0.5046, 0.2547, 0.3535], ["Ge", 0.4992, 0.7494, 0.357], ["Ge", 0.1264, 0.1236, 0.3086], ["Ge", 0.3736, 0.3764, 0.3086], ["Ge", 0.1264, 0.6236, 0.3086], ["Ge", 0.3736, 0.8764, 0.3086], ["Ge", 0.6264, 0.1236, 0.3086], ["Ge", 0.8736, 0.3764, 0.3086], ["Ge", 0.6264, 0.6236, 0.3086], ["Ge", 0.8736, 0.8764, 0.3086], ["Ge", 0.0014, 0.9986, 0.2635], ["Ge", 0.2486, 0.2514, 0.2635], ["Ge", 0.0014, 0.4986, 0.2635], ["Ge", 0.2486, 0.7514, 0.2635], ["Ge", 0.5014, 0.9986, 0.2635], ["Ge", 0.7486, 0.2514, 0.2635], ["Ge", 0.5014, 0.4986, 0.2635], ["Ge", 0.7486, 0.7514, 0.2635], ["Ge", 0.3736, 0.1236, 0.2195], ["Ge", 0.3736, 0.6236, 0.2195], ["Ge", 0.8736, 0.1236, 0.2195], ["Ge", 0.8736, 0.6236, 0.2195], ["Si", 0.1264, 0.3764, 0.2195], ["Si", 0.1264, 0.8764, 0.2195], ["Si", 0.6264, 0.3764, 0.2195], ["Si", 0.6264, 0.8764, 0.2195], ["Si", 0.2486, 0.9986, 0.1764], ["Si", 0.2486, 0.4986, 0.1764], ["Si", 0.7486, 0.9986, 0.1764], ["Si", 0.7486, 0.4986, 0.1764], ["Ge", 0.0014, 0.2514, 0.1763], ["Ge", 0.0014, 0.7514, 0.1763], ["Ge", 0.5014, 0.2514, 0.1763], ["Ge", 0.5014, 0.7514, 0.1763], ["Ge", 0.1264, 0.1236, 0.1323], ["Ge", 0.3736, 0.3764, 0.1323], ["Ge", 0.1264, 0.6236, 0.1323], ["Ge", 0.3736, 0.8764, 0.1323], ["Ge", 0.6264, 0.1236, 0.1323], ["Ge", 0.8736, 0.3764, 0.1323], ["Ge", 0.6264, 0.6236, 0.1323], ["Ge", 0.8736, 0.8764, 0.1323], ["Ge", 0.9928, 0.0093, 0.086], ["Ge", 0.2505, 0.2498, 0.0851], ["Ge", 0.9957, 0.5037, 0.0887], ["Ge", 0.2494, 0.7514, 0.0882], ["Ge", 0.4964, 0.008, 0.0832], ["Ge", 0.7422, 0.2557, 0.0845], ["Ge", 0.4986, 0.5077, 0.0854], ["Ge", 0.7432, 0.7518, 0.0861], ["Ge", 0.3754, 0.1377, 0.0332], ["Ge", 0.3665, 0.6295, 0.0401], ["Ge", 0.8541, 0.1204, 0.0369], ["Ge", 0.8685, 0.6207, 0.0433], ["Si", 0.1173, 0.3782, 0.047], ["Si", 0.1344, 0.8884, 0.0487], ["Si", 0.6303, 0.3954, 0.0404], ["Si", 0.6195, 0.8759, 0.0411], ["Si", 0.2585, 0.9818, 0.9976], ["Si", 0.2415, 0.4902, 0.0033], ["Si", 0.758, 0.9567, 0.993], ["Si", 0.7801, 0.4828, 0.9937], ["Ge", 0.988, 0.2637, 0.0004], ["Ge", 0.9891, 0.7756, 0.0109], ["Ge", 0.48, 0.3237, 0.9908], ["Ge", 0.4745, 0.777, 0.9945], ["O", 0.0421, 0.5259, 0.684], ["Sc", 0.5396, 0.8167, 0.6186], ["O", 0.1338, 0.5655, 0.5993], ["Sc", 0.3902, 0.7677, 0.8917], ["O", 0.8576, 0.9805, 0.5619], ["O", 0.2669, 0.937, 0.8726], ["Sc", 0.5604, 0.529, 0.9054], ["Sc", 0.2205, 0.2565, 0.5976], ["O", 0.6402, 0.0489, 0.7556], ["O", 0.6235, 0.334, 0.5875], ["O", 0.8684, 0.0432, 0.8014], ["O", 0.9225, 0.7201, 0.7915], ["O", 0.6297, 0.5599, 0.7918], ["O", 0.2359, 0.9357, 0.5568], ["O", 0.7208, 0.9476, 0.6793], ["O", 0.521, 0.9726, 0.4944], ["O", 0.4917, 0.4513, 0.4947], ["O", 0.8725, 0.1297, 0.7224], ["O", 0.6773, 0.6524, 0.8798], ["Sc", 0.3017, 0.5033, 0.8324], ["O", 0.0154, 0.5264, 0.7677], ["O", 0.0427, 0.276, 0.7713], ["O", 0.6826, 0.8096, 0.7768], ["O", 0.696, 0.4883, 0.6402], ["Sc", 0.7586, 0.6685, 0.8167], ["O", 0.9451, 0.7702, 0.6763], ["O", 0.8788, 0.3788, 0.9891], ["O", 0.8262, 0.3765, 0.7568], ["O", 0.8806, 0.884, 0.9982], ["O", 0.1909, 0.7755, 0.7299], ["Sc", 0.1183, 0.9169, 0.9102], ["O", 0.5386, 0.7827, 0.547], ["Sc", 0.1262, 0.5381, 0.5352], ["Sc", 0.9616, 0.6676, 0.7313], ["O", 0.3066, 0.395, 0.6215], ["O", 0.2433, 0.6394, 0.7976], ["Sc", 0.212, 0.4486, 0.6721], ["O", 0.6734, 0.1041, 0.551], ["O", 0.6407, 0.1556, 0.4619], ["O", 0.8936, 0.6141, 0.6169], ["O", 0.5134, 0.55, 0.5848], ["O", 0.0141, 0.418, 0.4843], ["O", 0.256, 0.3048, 0.4768], ["Sc", 0.4686, 0.3365, 0.7341], ["O", 0.1692, 0.0108, 0.9597], ["O", 0.6503, 0.2743, 0.7042], ["O", 0.3957, 0.5923, 0.878], ["Sc", 0.0493, 0.9552, 0.5488], ["Sc", 0.8502, 0.1614, 0.5589], ["O", 0.5105, 0.7405, 0.9411], ["Sc", 0.8306, 0.9597, 0.6264], ["O", 0.8964, 0.3495, 0.5773], ["Si", 0.5668, 0.4353, 0.809], ["O", 0.186, 0.8417, 0.6503], ["O", 0.3134, 0.863, 0.796], ["Sc", 0.3957, 0.8896, 0.5296], ["O", 0.3656, 0.8919, 0.9835], ["Sc", 0.3328, 0.762, 0.6794], ["O", 0.4264, 0.1565, 0.7183], ["Sc", 0.7234, 0.4456, 0.7082], ["Sc", 0.9598, 0.4451, 0.6276], ["O", 0.1208, 0.139, 0.4536], ["O", 0.883, 0.2579, 0.8502], ["Sc", 0.675, 0.9277, 0.5393], ["O", 0.4388, 0.9191, 0.667], ["O", 0.7097, 0.9491, 0.946], ["Sc", 0.019, 0.1011, 0.7659], ["Si", 0.1215, 0.6585, 0.9334], ["O", 0.8387, 0.7864, 0.8649], ["Sc", 0.8539, 0.4363, 0.5251], ["O", 0.1321, 0.4558, 0.8382], ["O", 0.8796, 0.5389, 0.843], ["O", 0.0489, 0.1416, 0.5544], ["O", 0.5207, 0.8414, 0.8571], ["O", 0.9663, 0.9072, 0.747], ["Sc", 0.3488, 0.3719, 0.5233], ["O", 0.6191, 0.6265, 0.4686], ["Sc", 0.5821, 0.6614, 0.7329], ["Sc", 0.9859, 0.392, 0.7279], ["O", 0.1683, 0.5562, 0.9655], ["O", 0.5338, 0.3913, 0.9458], ["O", 0.0256, 0.7499, 0.9564], ["Sc", 0.8522, 0.6187, 0.898], ["Si", 0.2083, 0.9116, 0.827], ["O", 0.8735, 0.2332, 0.4984], ["Sc", 0.0728, 0.91, 0.6955], ["O", 0.0003, 0.7979, 0.578], ["O", 0.9896, 0.9989, 0.6485], ["Sc", 0.6733, 0.8457, 0.8931], ["O", 0.7286, 0.8102, 0.6022], ["Sc", 0.9526, 0.8833, 0.8203], ["O", 0.0159, 0.9406, 0.489], ["Sc", 0.7063, 0.2696, 0.6417], ["Sc", 0.075, 0.252, 0.5058], ["Sc", 0.9688, 0.1667, 0.6677], ["O", 0.0972, 0.2969, 0.6514], ["O", 0.3543, 0.7516, 0.4889], ["O", 0.5838, 0.4222, 0.8585], ["O", 0.2902, 0.3475, 0.7147], ["Sc", 0.7358, 0.2163, 0.7572], ["O", 0.2739, 0.1178, 0.6347], ["Si", 0.639, 0.4793, 0.5922], ["Sc", 0.3048, 0.9512, 0.6155], ["O", 0.7299, 0.3955, 0.4788], ["Sc", 0.9669, 0.378, 0.819], ["O", 0.7269, 0.5412, 0.5569], ["O", 0.1647, 0.3633, 0.547], ["O", 0.0409, 0.6114, 0.8954], ["O", 0.6916, 0.9943, 0.8553], ["Sc", 0.2664, 0.178, 0.6942], ["O", 0.1193, 0.0868, 0.7116], ["O", 0.5523, 0.4915, 0.7171], ["O", 0.7668, 0.7969, 0.5037], ["O", 0.5779, 0.1443, 0.6391], ["O", 0.3029, 0.5958, 0.6678], ["O", 0.2233, 0.7513, 0.9199], ["O", 0.3305, 0.3856, 0.9888], ["Sc", 0.5256, 0.1567, 0.5796], ["O", 0.3748, 0.7543, 0.6122], ["O", 0.4241, 0.4339, 0.7942], ["O", 0.8699, 0.3499, 0.6731], ["O", 0.1258, 0.0118, 0.8063], ["O", 0.8289, 0.1475, 0.6249], ["Sc", 0.5931, 0.9374, 0.8083], ["O", 0.1514, 0.6076, 0.4671], ["O", 0.3154, 0.5531, 0.5394], ["O", 0.9511, 0.5872, 0.5304], ["Sc", 0.8508, 0.7034, 0.5594], ["Sc", 0.3368, 0.5709, 0.605], ["O", 0.7846, 0.6197, 0.7161], ["O", 0.3729, 0.2316, 0.5588], ["Sc", 0.8465, 0.0943, 0.8614], ["Sc", 0.7917, 0.9554, 0.7365], ["O", 0.5929, 0.7182, 0.6712], ["Sc", 0.5509, 0.0498, 0.6909], ["O", 0.473, 0.9756, 0.5831], ["O", 0.4125, 0.724, 0.7412], ["Sc", 0.0562, 0.7097, 0.6272], ["Si", 0.288, 0.7448, 0.7665], ["O", 0.7532, 0.5469, 0.9495], ["O", 0.1104, 0.8033, 0.8376], ["Sc", 0.7688, 0.6889, 0.6562], ["Sc", 0.4824, 0.6273, 0.5219], ["O", 0.9796, 0.9852, 0.8802], ["Sc", 0.0546, 0.6192, 0.825], ["O", 0.6022, 0.3129, 0.7839]]}, "structure_after_r2scan": {"lattice_angstrom": [[11.229, 0.0, 0.0], [0.0, 11.229, 0.0], [0.0, 0.0, 31.838]], "sites_fractional": [["Ge", 0.0364, 0.9972, 0.4371], ["Ge", 0.232, 0.2327, 0.428], ["Ge", 0.0352, 0.5032, 0.4375], ["Ge", 0.2588, 0.6977, 0.4412], ["Ge", 0.5427, 0.0236, 0.4433], ["Ge", 0.762, 0.2362, 0.4499], ["Ge", 0.5891, 0.4574, 0.454], ["Ge", 0.7226, 0.7278, 0.4513], ["Ge", 0.3866, 0.1131, 0.3973], ["Ge", 0.3978, 0.581, 0.3986], ["Ge", 0.8795, 0.1092, 0.3999], ["Ge", 0.8744, 0.6217, 0.4041], ["Si", 0.1301, 0.3761, 0.3868], ["Si", 0.1514, 0.859, 0.3981], ["Si", 0.6515, 0.3565, 0.3924], ["Si", 0.6308, 0.8693, 0.3995], ["Si", 0.2545, 0.9941, 0.3531], ["Si", 0.2556, 0.5037, 0.3499], ["Si", 0.7496, 0.9944, 0.3543], ["Si", 0.7539, 0.5019, 0.3537], ["Ge", 0.9931, 0.2451, 0.3524], ["Ge", 0.0023, 0.751, 0.3561], ["Ge", 0.5023, 0.2518, 0.353], ["Ge", 0.4943, 0.7445, 0.356], ["Ge", 0.1264, 0.1236, 0.3086], ["Ge", 0.3736, 0.3764, 0.3086], ["Ge", 0.1264, 0.6236, 0.3086], ["Ge", 0.3736, 0.8764, 0.3086], ["Ge", 0.6264, 0.1236, 0.3086], ["Ge", 0.8736, 0.3764, 0.3086], ["Ge", 0.6264, 0.6236, 0.3086], ["Ge", 0.8736, 0.8764, 0.3086], ["Ge", 0.0014, 0.9986, 0.2635], ["Ge", 0.2486, 0.2514, 0.2635], ["Ge", 0.0014, 0.4986, 0.2635], ["Ge", 0.2486, 0.7514, 0.2635], ["Ge", 0.5014, 0.9986, 0.2635], ["Ge", 0.7486, 0.2514, 0.2635], ["Ge", 0.5014, 0.4986, 0.2635], ["Ge", 0.7486, 0.7514, 0.2635], ["Ge", 0.3736, 0.1236, 0.2195], ["Ge", 0.3736, 0.6236, 0.2195], ["Ge", 0.8736, 0.1236, 0.2195], ["Ge", 0.8736, 0.6236, 0.2195], ["Si", 0.1264, 0.3764, 0.2195], ["Si", 0.1264, 0.8764, 0.2195], ["Si", 0.6264, 0.3764, 0.2195], ["Si", 0.6264, 0.8764, 0.2195], ["Si", 0.2486, 0.9986, 0.1764], ["Si", 0.2486, 0.4986, 0.1764], ["Si", 0.7486, 0.9986, 0.1764], ["Si", 0.7486, 0.4986, 0.1764], ["Ge", 0.0014, 0.2514, 0.1763], ["Ge", 0.0014, 0.7514, 0.1763], ["Ge", 0.5014, 0.2514, 0.1763], ["Ge", 0.5014, 0.7514, 0.1763], ["Ge", 0.1264, 0.1236, 0.1323], ["Ge", 0.3736, 0.3764, 0.1323], ["Ge", 0.1264, 0.6236, 0.1323], ["Ge", 0.3736, 0.8764, 0.1323], ["Ge", 0.6264, 0.1236, 0.1323], ["Ge", 0.8736, 0.3764, 0.1323], ["Ge", 0.6264, 0.6236, 0.1323], ["Ge", 0.8736, 0.8764, 0.1323], ["Ge", 0.9941, 0.0059, 0.0863], ["Ge", 0.2531, 0.2469, 0.0855], ["Ge", 0.9957, 0.5044, 0.09], ["Ge", 0.2483, 0.7517, 0.0881], ["Ge", 0.4945, 0.0089, 0.0826], ["Ge", 0.7409, 0.2582, 0.0846], ["Ge", 0.4973, 0.508, 0.0854], ["Ge", 0.7419, 0.7524, 0.0869], ["Ge", 0.3728, 0.1363, 0.031], ["Ge", 0.3621, 0.6271, 0.0393], ["Ge", 0.8467, 0.1089, 0.0379], ["Ge", 0.8683, 0.6211, 0.0448], ["Si", 0.1222, 0.38, 0.049], ["Si", 0.1329, 0.885, 0.0471], ["Si", 0.6266, 0.3954, 0.0395], ["Si", 0.6141, 0.8711, 0.0408], ["Si", 0.2568, 0.9787, 0.9967], ["Si", 0.238, 0.4887, 0.0019], ["Si", 0.7505, 0.9456, 0.992], ["Si", 0.7785, 0.4862, 0.9963], ["Ge", 0.9639, 0.2755, 0.0158], ["Ge", 0.9843, 0.7739, 0.0107], ["Ge", 0.4763, 0.325, 0.9895], ["Ge", 0.4695, 0.7735, 0.9933], ["O", 0.0069, 0.4975, 0.6821], ["Sc", 0.5223, 0.8064, 0.6181], ["O", 0.1265, 0.5802, 0.5945], ["Sc", 0.3706, 0.7716, 0.8932], ["O", 0.8491, 0.9871, 0.5547], ["O", 0.251, 0.9247, 0.8731], ["Sc", 0.5279, 0.5275, 0.9024], ["Sc", 0.1928, 0.2343, 0.5943], ["O", 0.6174, 0.0274, 0.7522], ["O", 0.6073, 0.308, 0.5856], ["O", 0.8505, 0.0247, 0.8038], ["O", 0.9112, 0.6995, 0.7913], ["O", 0.6114, 0.5405, 0.7912], ["O", 0.2176, 0.9125, 0.5565], ["O", 0.7499, 0.8929, 0.677], ["O", 0.505, 0.9598, 0.4924], ["O", 0.4801, 0.4396, 0.4936], ["O", 0.8471, 0.1116, 0.7233], ["O", 0.6627, 0.6238, 0.878], ["Sc", 0.2987, 0.4892, 0.8342], ["O", 0.0033, 0.5012, 0.7685], ["O", 0.018, 0.2574, 0.7743], ["O", 0.6699, 0.7908, 0.7778], ["O", 0.6928, 0.4503, 0.6368], ["Sc", 0.7458, 0.645, 0.8163], ["O", 0.9514, 0.7479, 0.6808], ["O", 0.8747, 0.3779, 0.9877], ["O", 0.7976, 0.3598, 0.7543], ["O", 0.8802, 0.8874, 0.9976], ["O", 0.1784, 0.7624, 0.7313], ["Sc", 0.1037, 0.9097, 0.9126], ["O", 0.5181, 0.7685, 0.5458], ["Sc", 0.1148, 0.5342, 0.5337], ["Sc", 0.9476, 0.6389, 0.7315], ["O", 0.2734, 0.3844, 0.6173], ["O", 0.2316, 0.6243, 0.7984], ["Sc", 0.1801, 0.4326, 0.6685], ["O", 0.6467, 0.0868, 0.5509], ["O", 0.6356, 0.1425, 0.461], ["O", 0.8641, 0.62, 0.6191], ["O", 0.4976, 0.5243, 0.5848], ["O", 0.0003, 0.4135, 0.482], ["O", 0.2453, 0.3028, 0.4768], ["Sc", 0.438, 0.3295, 0.73], ["O", 0.1651, 0.0088, 0.9594], ["O", 0.6208, 0.2597, 0.7035], ["O", 0.369, 0.5991, 0.8805], ["Sc", 0.0369, 0.9532, 0.5463], ["Sc", 0.8119, 0.1578, 0.5566], ["O", 0.5047, 0.7367, 0.9396], ["Sc", 0.8347, 0.9442, 0.618], ["O", 0.8772, 0.34, 0.5768], ["Si", 0.5322, 0.4231, 0.8047], ["O", 0.1723, 0.8279, 0.6509], ["O", 0.2988, 0.8496, 0.7971], ["Sc", 0.3773, 0.8768, 0.5278], ["O", 0.3627, 0.889, 0.9803], ["Sc", 0.3163, 0.7442, 0.6799], ["O", 0.3939, 0.1484, 0.7175], ["Sc", 0.7024, 0.4317, 0.7059], ["Sc", 0.8952, 0.4422, 0.6294], ["O", 0.1156, 0.1363, 0.4514], ["O", 0.8804, 0.2395, 0.8559], ["Sc", 0.6544, 0.9115, 0.538], ["O", 0.4211, 0.9045, 0.6673], ["O", 0.7037, 0.9389, 0.945], ["Sc", 0.9984, 0.0828, 0.7682], ["Si", 0.1068, 0.6519, 0.9338], ["O", 0.8193, 0.7662, 0.8642], ["Sc", 0.8439, 0.4275, 0.5235], ["O", 0.1293, 0.4413, 0.8403], ["O", 0.8716, 0.5193, 0.8436], ["O", 0.0626, 0.1352, 0.554], ["O", 0.5069, 0.8249, 0.8566], ["O", 0.9504, 0.8963, 0.7494], ["Sc", 0.3357, 0.363, 0.5254], ["O", 0.6108, 0.6156, 0.4673], ["Sc", 0.5676, 0.648, 0.7325], ["Sc", 0.9615, 0.3675, 0.7299], ["O", 0.1538, 0.5502, 0.9663], ["O", 0.5349, 0.3903, 0.9444], ["O", 0.0076, 0.7414, 0.9559], ["Sc", 0.8417, 0.6047, 0.8979], ["Si", 0.1917, 0.8978, 0.8276], ["O", 0.8635, 0.2248, 0.4977], ["Sc", 0.0603, 0.8924, 0.6979], ["O", 0.9622, 0.808, 0.5824], ["O", 0.9824, 0.9829, 0.6479], ["Sc", 0.6571, 0.8288, 0.8931], ["O", 0.7054, 0.8154, 0.5956], ["Sc", 0.9348, 0.8637, 0.8208], ["O", 0.0137, 0.9361, 0.4863], ["Sc", 0.6857, 0.2443, 0.6426], ["Sc", 0.0653, 0.2462, 0.5046], ["Sc", 0.9484, 0.1468, 0.6683], ["O", 0.0869, 0.2632, 0.6544], ["O", 0.343, 0.7386, 0.4868], ["O", 0.5, 0.4203, 0.854], ["O", 0.2659, 0.3389, 0.7107], ["Sc", 0.7065, 0.2027, 0.7554], ["O", 0.2626, 0.1029, 0.6328], ["Si", 0.6232, 0.454, 0.5902], ["Sc", 0.2861, 0.9346, 0.6154], ["O", 0.7195, 0.3851, 0.4781], ["Sc", 0.9658, 0.359, 0.8246], ["O", 0.7107, 0.5226, 0.5564], ["O", 0.1479, 0.3596, 0.5453], ["O", 0.031, 0.6027, 0.8951], ["O", 0.676, 0.9758, 0.8559], ["Sc", 0.2314, 0.1695, 0.6909], ["O", 0.0954, 0.0723, 0.7131], ["O", 0.5347, 0.4812, 0.7136], ["O", 0.7522, 0.7857, 0.5025], ["O", 0.5603, 0.1175, 0.6401], ["O", 0.2745, 0.5806, 0.6671], ["O", 0.2073, 0.7487, 0.9232], ["O", 0.328, 0.3901, 0.9837], ["Sc", 0.4995, 0.1372, 0.5811], ["O", 0.3624, 0.7375, 0.6138], ["O", 0.3966, 0.4308, 0.784], ["O", 0.8464, 0.3205, 0.6737], ["O", 0.1107, 0.9993, 0.8076], ["O", 0.8121, 0.1276, 0.6229], ["Sc", 0.5799, 0.9187, 0.8083], ["O", 0.1387, 0.6044, 0.4651], ["O", 0.3041, 0.544, 0.5379], ["O", 0.9361, 0.5811, 0.532], ["Sc", 0.8266, 0.6913, 0.5603], ["Sc", 0.3178, 0.5586, 0.6047], ["O", 0.7675, 0.6067, 0.7156], ["O", 0.3519, 0.2153, 0.5579], ["Sc", 0.8321, 0.0768, 0.8637], ["Sc", 0.7792, 0.9389, 0.7365], ["O", 0.58, 0.7083, 0.671], ["Sc", 0.5121, 0.0426, 0.6942], ["O", 0.4503, 0.9584, 0.5821], ["O", 0.3988, 0.7105, 0.7416], ["Sc", 0.0407, 0.7076, 0.6258], ["Si", 0.2752, 0.7308, 0.7677], ["O", 0.7594, 0.5558, 0.9531], ["O", 0.096, 0.7884, 0.8373], ["Sc", 0.7596, 0.7147, 0.6626], ["Sc", 0.4674, 0.6139, 0.5205], ["O", 0.9632, 0.966, 0.8815], ["Sc", 0.0476, 0.6027, 0.8247], ["O", 0.5741, 0.297, 0.7847]]}, "definitions": "The barrier for holes is the channel's valence edge less the insulator's, and that for electrons is the insulator's conduction edge less the channel's. By our own rule, the glass's valence edge passes over one filled level for every 20 anions, which in oxides usually puts it 0.2 to 0.7 eV under the highest, and with nitrogen can put it further. Its conduction edge passes over up to as many empty levels that are spread over fewer than ten atoms.", "run_times": ["r²SCAN and HSE06 on the channel's crystal in our DFT code (8 atoms): 227 s on 16 vCPUs (AMD EPYC).", "melt, quench and vibrations of the glass with PET-MAD, 6 runs (107 atoms): 1,843 to 2,151 s each on 4 vCPUs (AMD EPYC).", "r²SCAN relaxation of the glass in our DFT code, 6 runs (107 atoms): 164 to 900 s each on 16 vCPUs (AMD EPYC, Intel Xeon).", "levels of the glass in our DFT code, once with HSE06 and twice with dielectric-dependent PBE0, 6 runs (107 atoms): 231 to 603 s each on 16 vCPUs (AMD EPYC, Intel Xeon).", "melt and quench of the insulator on the channel with PET-MAD, 10 runs (234 atoms): 525 to 1,523 s each on 16 vCPUs (AMD EPYC, Intel Xeon).", "r²SCAN relaxation of the stack in our DFT code, 10 runs (234 atoms): 217 to 832 s each on 16 vCPUs (AMD EPYC, Intel Xeon)."]}